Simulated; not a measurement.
{"formula": "FePO4", "space_group": "C222_1", "property": "magnetic ground state among collinear orders", "method": {"name": "r²SCAN+U (U = 2.5 eV on Fe)", "program": "dft", "known_error": "On oxides and halides with a U in our tests, it told rightly whether a magnet has a net moment or is an antiferromagnet in 158 of 184, missed measured ordered moments by 0.3 μB on average, and gave an order to 10 of 11 that really have none. Its competing phases and elements may have used any of our builds. Put on one zero, their energies agreed within 0.13 meV per atom in nine of ten, but about one magnetic run in fifty ended in another state."}, "notes": ["The moments are spins alone, and a site's is that within a sphere whose radius is about 0.4 of its atom's shortest bond.", "A label such as O1 counts that element's sites, in the structure's order.", "In our tests on oxides, the gap in r²SCAN with a U missed measured ones by 0.5 eV on average, and was about as often too wide as too narrow."], "caution": "Some of these results are doubtful; see the notes after them.", "structure": {"cell": {"a": 7.216, "b": 7.244, "c": 7.104}, "sites": [["Fe", "4a", 0.188, 0, 0], ["P", "4b", 0, 0.3155, 0.25], ["O", "8c", 0.0369, 0.1961, 0.0756], ["O", "8c", 0.169, 0.4378, 0.2906]], "relaxed_in": "r²SCAN+U (U = 2.5 eV on Fe)", "starting_structure": "a calculated one from the Alexandria database"}, "values": {"magnetic_order": "antiferromagnetic", "kind_of_order_is_decided_in_this_method": true, "net_moment_μB_per_formula_unit": 0.0, "site_moments_μB": {"Fe": [3.85, -3.85], "O1": [0.1, -0.1], "O2": [0.11, -0.11]}, "list_of_orders": [{"order": "the ground state's order (spins opposed in all of the Fe–Fe pairs at 4.47 Å, none at 5.11 Å and all at 5.15 Å)", "energy_meV_per_magnetic_atom": -16.4}, {"order": "spins opposed in none of the Fe–Fe pairs at 4.47 Å, all at 5.11 Å and all at 5.15 Å", "energy_meV_per_magnetic_atom": -14.4}, {"order": "spins opposed in half of the Fe–Fe pairs at 4.47 Å, all at 5.11 Å and half at 5.15 Å", "energy_meV_per_magnetic_atom": -13.2}, {"order": "spins opposed in none of the Fe–Fe pairs at 4.47 Å, half at 5.11 Å and half at 5.15 Å", "energy_meV_per_magnetic_atom": -12.1}, {"order": "parallel spins", "energy_meV_per_magnetic_atom": 0}]}, "ground_state": {"method": "r²SCAN+U", "program": "dft", "energy_above_hull_meV_per_atom": 27}, "notes_on_the_results": {"notes": ["By their coarse meshes of k-points, the list's energies can be several meV off.", "The crystal lies 27 meV per atom above another structure of this formula, one from the Materials Project in space group P-1.", "Another structure of this formula, a measured one (COD 1518115) in space group P3_121, lies 10 meV per atom below the crystal.", "Spins are opposed in all of the Fe–Fe pairs at 4.47 Å and in none at 5.11 Å. The spins form alternating (001) layers, 3.6 Å apart.", "This is the lowest state found from ten collinear starts. The list's distances and energies, per Fe, are from rougher runs with fewer k-points, on the structure relaxed from parallel spins. With the full k-points, and relaxed only where that promised a gain, this state lies 16.4 meV per Fe below parallel spins. Relaxing this order promised next to no gain, so its structure is the one to which the parallel start relaxed. The list leaves out further states, from −12.0 up."]}}